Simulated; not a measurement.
{"material": "amorphous Ti₀.₈Ta₀.₂O₂.₁ on Si", "family": "amorphous insulators on silicon, germanium and other cubic channels", "design": {"channel": "Si", "host": "Ti", "guest": "Ta", "share": 0.2, "nitrogen": 0}, "what": "one cell of amorphous Ti₀.₈Ta₀.₂O₂.₁", "formula": "Ta6Ti24O63", "method": "Quenched from the melt with the learned potential PET-MAD, which also gave the vibrations, and relaxed with its cell in r²SCAN (our DFT code). The gap with vibrations is from one snapshot, so its difference from the gap at rest is noisy. A gap is at Γ. It passes over one filled level for every 20 anions, and up to as many empty ones that are spread over fewer than ten atoms. The number of empty levels that are passed over is 2 in r²SCAN, 2 in HSE06, and in dielectric-dependent PBE0 2 at rest and 1 in the snapshot. So those four gaps may not all end on the same level. With 1 empty level passed over in each, and the same filled ones, the gaps would be 3.53, 4.71, 5.32 and 5.03 eV. Our DFT code is version 0.2.0, and VASP is version 6.6.1, in our patched build r10. PET-MAD gives forces in two ways, as the gradient of its energy and by a quicker direct prediction, which needn't agree with it. This cell was quenched with the gradient, and the glasses in the method's own check against measurements with the direct forces. The optical permittivity is from r²SCAN in VASP.", "check_against_measurements": {"summary": "This method failed its check, against internal photoemission from one group on 12 channels and photoemission from seven groups on silicon. Between channels, a change in the insulator's conduction edge over the channel's valence edge was 0.68 eV off (root mean square), where 0.5 was allowed and predicting no change gives 0.70. A change of insulator was 0.69 eV off for electrons, against 0.64, and 0.87 for holes, against 0.92. Without silica, both were about twice as far off as predicting no change. Against internal photoemission, the conduction edges of insulators other than silica lay 0.5 eV too low on silicon, on average, and 0.5 eV too high on germanium. Barriers for holes were 0.7 eV too high on average, and Al₂O₃'s and HfO₂'s on silicon 0.9 to 2.3 eV too high. Nine of the alloy channels weren't compared, SiGe among them. The channel's gap, which the barrier for electrons subtracts, is unchecked, as are the density, the permittivity and the bonds.", "properties": {}}, "caveats": ["By our own rule, a cell is partly crystallised if its cations' strongest Bragg peak is over half a perfect crystal's. Glassy ones have 0.15 to 0.4 of it, and some lie between.", "The hybrid's gaps of these glasses can miss those of real films by about 2 eV either way. Silica's is 9.9 eV against a measured 8.9 (Afanas'ev and Stesmans, 2000)."], "quench_ps": 14.1, "partly_crystallised": false, "density_g_cm3": 3.95, "optical_permittivity_zz": 4.267, "gap_ev": {"r2scan": 3.576, "hse06": 4.744, "dielectric_dependent_pbe0": 5.36, "dielectric_dependent_pbe0_with_vibrations": 5.029}, "cations": {"Ta": {"anions_around": 5.667, "median_bond_angstrom": 1.951}, "Ti": {"anions_around": 4.875, "median_bond_angstrom": 1.868}}, "largest_force_left_ev_angstrom": 0.044, "structure_from_learned_potential": {"lattice_angstrom": [[11.047, 0.0, 0.0], [0.0, 11.047, 0.0], [0.0, 0.0, 11.047]], "sites_fractional": [["O", 0.4231, 0.7585, 0.5352], ["O", 0.1605, 0.9497, 0.9846], ["O", 0.6003, 0.4801, 0.964], ["Ti", 0.2547, 0.0729, 0.9205], ["O", 0.5991, 0.4004, 0.6554], ["Ti", 0.0157, 0.8743, 0.9723], ["Ti", 0.5304, 0.4402, 0.8155], ["Ti", 0.2921, 0.0281, 0.6596], ["O", 0.4116, 0.0085, 0.5565], ["O", 0.7948, 0.2698, 0.6701], ["O", 0.3389, 0.0816, 0.0834], ["O", 0.3934, 0.391, 0.1489], ["O", 0.6585, 0.7087, 0.0278], ["Ti", 0.9748, 0.6389, 0.2252], ["Ti", 0.0346, 0.9837, 0.689], ["O", 0.8026, 0.124, 0.3902], ["O", 0.1955, 0.5084, 0.964], ["O", 0.5577, 0.866, 0.6808], ["O", 0.0298, 0.4323, 0.8362], ["Ti", 0.2203, 0.3856, 0.8574], ["Ti", 0.3954, 0.9915, 0.239], ["O", 0.9231, 0.0728, 0.6142], ["O", 0.5461, 0.6048, 0.7481], ["O", 0.9746, 0.9536, 0.4028], ["O", 0.2105, 0.8903, 0.6837], ["O", 0.7431, 0.9193, 0.235], ["O", 0.8568, 0.5387, 0.9734], ["Ti", 0.6371, 0.2224, 0.7039], ["O", 0.5826, 0.7854, 0.3736], ["O", 0.0032, 0.3024, 0.5525], ["Ta", 0.7487, 0.2666, 0.2696], ["O", 0.9002, 0.9588, 0.0495], ["O", 0.3668, 0.2636, 0.5204], ["O", 0.5818, 0.2628, 0.3243], ["O", 0.5904, 0.1727, 0.5525], ["Ti", 0.6958, 0.6761, 0.3427], ["O", 0.477, 0.8898, 0.1451], ["O", 0.6576, 0.0692, 0.7661], ["O", 0.7011, 0.9364, 0.5112], ["O", 0.0384, 0.5059, 0.1325], ["Ti", 0.9992, 0.4334, 0.6701], ["O", 0.1759, 0.106, 0.5565], ["O", 0.8077, 0.6416, 0.2045], ["O", 0.6786, 0.5755, 0.4671], ["Ti", 0.314, 0.7431, 0.4101], ["Ti", 0.4308, 0.5526, 0.19], ["Ti", 0.8056, 0.9535, 0.3853], ["O", 0.9888, 0.5301, 0.3484], ["O", 0.9683, 0.9307, 0.8242], ["O", 0.7373, 0.4001, 0.167], ["Ta", 0.2003, 0.2747, 0.5337], ["Ti", 0.5133, 0.7823, 0.0242], ["O", 0.5907, 0.5779, 0.2227], ["Ti", 0.4873, 0.1765, 0.4282], ["Ti", 0.0484, 0.3918, 0.2739], ["Ta", 0.3037, 0.2475, 0.1446], ["O", 0.0645, 0.6942, 0.8365], ["O", 0.9264, 0.2906, 0.2746], ["Ti", 0.4556, 0.7268, 0.7154], ["O", 0.296, 0.6693, 0.7221], ["Ta", 0.715, 0.5476, 0.0688], ["Ti", 0.7256, 0.4505, 0.5613], ["O", 0.8539, 0.5033, 0.6502], ["Ti", 0.5447, 0.8978, 0.4979], ["Ta", 0.1404, 0.7142, 0.6787], ["Ti", 0.8659, 0.208, 0.5347], ["Ti", 0.0062, 0.8013, 0.4352], ["O", 0.2529, 0.2477, 0.9547], ["O", 0.3882, 0.0425, 0.8138], ["O", 0.8447, 0.7635, 0.4039], ["O", 0.6275, 0.9429, 0.9707], ["Ti", 0.5503, 0.9649, 0.8199], ["O", 0.5163, 0.0181, 0.3585], ["O", 0.1677, 0.3586, 0.3918], ["Ti", 0.7445, 0.991, 0.0901], ["O", 0.7346, 0.1464, 0.1439], ["O", 0.0076, 0.8272, 0.6151], ["O", 0.1587, 0.0893, 0.7863], ["O", 0.1835, 0.3512, 0.6864], ["Ta", 0.0318, 0.5672, 0.9619], ["O", 0.1734, 0.7334, 0.4941], ["O", 0.4536, 0.8107, 0.871], ["O", 0.0081, 0.7197, 0.0536], ["O", 0.368, 0.434, 0.8196], ["O", 0.3063, 0.885, 0.3244], ["O", 0.0839, 0.5626, 0.6225], ["O", 0.7736, 0.342, 0.445], ["O", 0.1479, 0.2863, 0.1698], ["O", 0.3502, 0.1661, 0.291], ["O", 0.3442, 0.6105, 0.3167], ["O", 0.0675, 0.7568, 0.2863], ["O", 0.5551, 0.2766, 0.8356], ["O", 0.4111, 0.6574, 0.0696]]}, "structure_after_r2scan": {"lattice_angstrom": [[11.146, -0.017, -0.232], [-0.017, 11.212, 0.036], [-0.232, 0.036, 10.914]], "sites_fractional": [["O", 0.4213, 0.7611, 0.5316], ["O", 0.1566, 0.9571, 0.9999], ["O", 0.6032, 0.4775, 0.9604], ["Ti", 0.2501, 0.0732, 0.9267], ["O", 0.6149, 0.3993, 0.657], ["Ti", 0.0123, 0.8812, 0.9952], ["Ti", 0.5329, 0.4373, 0.811], ["Ti", 0.2876, 0.021, 0.6663], ["O", 0.4165, 0.993, 0.586], ["O", 0.8017, 0.2529, 0.6751], ["O", 0.3391, 0.0863, 0.0877], ["O", 0.3895, 0.3962, 0.1521], ["O", 0.6524, 0.7075, 0.0252], ["Ti", 0.9729, 0.6357, 0.2165], ["Ti", 0.0312, 0.9636, 0.7021], ["O", 0.8037, 0.1261, 0.3929], ["O", 0.196, 0.509, 0.9672], ["O", 0.5703, 0.8544, 0.6862], ["O", 0.0348, 0.4246, 0.8338], ["Ti", 0.2262, 0.3899, 0.8607], ["Ti", 0.3919, 0.9919, 0.2399], ["O", 0.9364, 0.0641, 0.6161], ["O", 0.5409, 0.5992, 0.74], ["O", 0.9692, 0.9569, 0.3989], ["O", 0.1984, 0.886, 0.6801], ["O", 0.7278, 0.929, 0.2362], ["O", 0.8549, 0.5402, 0.9739], ["Ti", 0.6405, 0.2217, 0.7038], ["O", 0.5871, 0.7892, 0.3827], ["O", 0.0104, 0.2958, 0.5554], ["Ta", 0.754, 0.2709, 0.2694], ["O", 0.8937, 0.964, 0.0625], ["O", 0.3793, 0.2865, 0.5103], ["O", 0.586, 0.264, 0.319], ["O", 0.5843, 0.1736, 0.555], ["Ti", 0.6935, 0.6805, 0.3422], ["O", 0.4709, 0.8903, 0.1486], ["O", 0.6491, 0.0693, 0.7719], ["O", 0.7016, 0.9469, 0.518], ["O", 0.0414, 0.5052, 0.1284], ["Ti", 0.0095, 0.4286, 0.6631], ["O", 0.2015, 0.1176, 0.551], ["O", 0.8071, 0.6468, 0.2043], ["O", 0.6865, 0.5765, 0.4654], ["Ti", 0.3089, 0.747, 0.4058], ["Ti", 0.4295, 0.5573, 0.1896], ["Ti", 0.7987, 0.9573, 0.3885], ["O", 0.988, 0.5292, 0.3421], ["O", 0.9655, 0.9085, 0.8376], ["O", 0.7372, 0.4077, 0.1717], ["Ta", 0.2164, 0.2825, 0.5329], ["Ti", 0.5103, 0.784, 0.0256], ["O", 0.5894, 0.5839, 0.223], ["Ti", 0.4878, 0.1888, 0.419], ["Ti", 0.0486, 0.3931, 0.2689], ["Ta", 0.3021, 0.2535, 0.1439], ["O", 0.0649, 0.6708, 0.8186], ["O", 0.9288, 0.2895, 0.2707], ["Ti", 0.4559, 0.7237, 0.7121], ["O", 0.2961, 0.6707, 0.7171], ["Ta", 0.7163, 0.5511, 0.067], ["Ti", 0.7326, 0.4496, 0.5574], ["O", 0.8631, 0.4947, 0.6486], ["Ti", 0.5474, 0.8998, 0.5075], ["Ta", 0.1393, 0.7047, 0.6677], ["Ti", 0.8744, 0.2006, 0.5417], ["Ti", 0.9988, 0.8067, 0.4296], ["O", 0.2532, 0.2472, 0.9532], ["O", 0.3802, 0.0371, 0.8258], ["O", 0.8366, 0.7735, 0.4059], ["O", 0.6196, 0.9428, 0.9737], ["Ti", 0.5453, 0.962, 0.8163], ["O", 0.5047, 0.0212, 0.3718], ["O", 0.1667, 0.3639, 0.391], ["Ti", 0.7386, 0.9998, 0.0908], ["O", 0.733, 0.154, 0.141], ["O", 0.0012, 0.8162, 0.6122], ["O", 0.1513, 0.0762, 0.7861], ["O", 0.1954, 0.3511, 0.6886], ["Ta", 0.0318, 0.5625, 0.9526], ["O", 0.1682, 0.7357, 0.4841], ["O", 0.4512, 0.8084, 0.8676], ["O", 0.0118, 0.7178, 0.0401], ["O", 0.3724, 0.438, 0.8278], ["O", 0.2988, 0.8874, 0.3199], ["O", 0.0919, 0.5528, 0.6051], ["O", 0.7798, 0.3402, 0.4457], ["O", 0.1482, 0.2883, 0.1668], ["O", 0.3495, 0.1707, 0.2932], ["O", 0.3441, 0.6178, 0.3125], ["O", 0.0508, 0.7623, 0.277], ["O", 0.5511, 0.2754, 0.8287], ["O", 0.4096, 0.659, 0.0656]]}, "run_times": ["r²SCAN and HSE06 on the channel's crystal in our DFT code (8 atoms): 26 s on 16 vCPUs (Intel Xeon).", "melt and quench of the insulator on the channel with PET-MAD, 10 runs (228 atoms): 620 to 2,081 s each on 16 vCPUs (AMD EPYC, Intel Xeon).", "r²SCAN relaxation of the stack in our DFT code, 10 runs (228 atoms): 152 to 495 s each on 16 vCPUs (AMD EPYC, Intel Xeon).", "melt, quench and vibrations of the glass with PET-MAD, on its energy's gradient, 6 runs (93 atoms): 1,934 to 2,154 s each on 4 vCPUs (Intel Xeon).", "r²SCAN relaxation of the glass in our DFT code, 6 runs (93 atoms): 143 to 444 s each on 16 vCPUs (AMD EPYC, Intel Xeon).", "levels of the glass in our DFT code, once with HSE06 and twice with dielectric-dependent PBE0, 6 runs (93 atoms): 207 to 388 s each on 16 vCPUs (AMD EPYC, Intel Xeon)."]}